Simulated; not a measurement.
{"formula": "Zn2BrCl3", "space_group": "Pmm2", "property": "electric field gradients and quadrupole couplings", "method": {"name": "r²SCAN+rVV10", "program": "dft", "known_error": "In our tests on 74 crystals, 83 quadrupole couplings of various elements lay typically 10% from the measured ones, and within 25% four times in five, though small ones can be far off."}, "notes": ["The gradients are for atoms at rest. Vzz is the tensor's principal value of largest size. A coupling is the size of eQVzz/h, for the isotope's tabulated quadrupole moment Q (Stone, IAEA, INDC(NDS)-0833, 2021). A site's number counts its element's sites in the structure's order.", "The remaining notes are on the crystal's structure and ground state.", "The gap of a halide in r²SCAN+rVV10 is typically 25 to 35% too narrow, by our tests."], "caution": "Some of these results are doubtful; see the notes after them.", "values": {"sites": {"Zn1": {"Vzz_1e21_V_per_m2": 0.44, "asymmetry": 0.63, "isotope": "67Zn", "quadrupole_coupling_size_MHz": 1.31, "highest_NQR_line_MHz": 0.368}, "Zn2": {"Vzz_1e21_V_per_m2": 1.11, "asymmetry": 0.21, "isotope": "67Zn", "quadrupole_coupling_size_MHz": 3.28, "highest_NQR_line_MHz": 0.976}, "Br": {"Vzz_1e21_V_per_m2": -28.2, "asymmetry": 0.39, "isotope": "79Br", "quadrupole_coupling_size_MHz": 210, "highest_NQR_line_MHz": 108}, "Cl1": {"Vzz_1e21_V_per_m2": -12.4, "asymmetry": 0.81, "Vzz_axis": "along b", "isotope": "35Cl", "quadrupole_coupling_size_MHz": 24.4, "highest_NQR_line_MHz": 13.5}, "Cl2": {"Vzz_1e21_V_per_m2": -12.1, "asymmetry": 0.85, "Vzz_axis": "along b", "isotope": "35Cl", "quadrupole_coupling_size_MHz": 24.0, "highest_NQR_line_MHz": 13.4}, "Cl3": {"Vzz_1e21_V_per_m2": -12.4, "asymmetry": 0.92, "Vzz_axis": "along a", "isotope": "35Cl", "quadrupole_coupling_size_MHz": 24.4, "highest_NQR_line_MHz": 13.8}}}, "structure": {"cell": {"a": 3.69, "b": 3.735, "c": 10.734}, "sites": [["Zn", "1a", 0, 0, 0], ["Zn", "1d", 0.5, 0.5, 0.4847], ["Br", "1b", 0, 0.5, 0.8594], ["Cl", "1b", 0, 0.5, 0.3607], ["Cl", "1c", 0.5, 0, 0.125], ["Cl", "1c", 0.5, 0, 0.6073]], "relaxed_in": "r²SCAN+rVV10", "starting_structure": "a calculated one from the Open Quantum Materials Database"}, "ground_state": {"method": "r²SCAN+rVV10", "program": "dft", "energy_above_hull_meV_per_atom": 4, "magnetic_order": "none"}, "notes_on_the_results": {"notes": ["By Löwdin's projections, Cl1's p orbital along the axis of Vzz holds 1.98 electrons, and the two across it 1.83 each on average; Cl2's p orbital along the axis of Vzz holds 1.98 electrons, and the two across it 1.83 each on average; Cl3's p orbital along the axis of Vzz holds 1.98 electrons, and the two across it 1.83 each on average. These counts move charge from anions to cations, so they compare only between sites with like neighbours, and to about 0.03 electron. In our tests an imbalance of under 0.2 electron followed the gradient poorly.", "Where the asymmetry is near 1, Vzz's sign and axis say little."]}, "run_times": {"this_property": ["r²SCAN+rVV10 single point with electric field gradients (6 atoms, 270 k-points): 14 s on 4 vCPUs (Intel Xeon).", "r²SCAN+rVV10 single point (6 atoms, 270 k-points): 22 s on 4 vCPUs (Intel Xeon).", "Together these used 2.4 vCPU-minutes."]}}